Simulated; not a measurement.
{"formula": "NaBr", "space_group": "Fm-3m", "property": "the band gap in LAK, TASK, mTASK or HLE17, semilocal stand-ins for a hybrid", "method": {"name": "a meta-GGA made for gaps, starting from the crystal as relaxed in r²SCAN+rVV10", "program": "VASP 6.6.1", "settings": {"functional": "TASK"}, "run_in": "TASK", "in_general": "Each meta-GGA is self-consistent on the ground state's structure and magnetic order, without spin–orbit coupling. In our tests against measured gaps, mean errors for s–p semiconductors and wide-gap insulators were: TASK +0.1 and −0.5 eV, mTASK +0.4 and +0.5, LAK −0.2 and −2.4, HLE17 −0.3 and −1.7, and r²SCAN −0.6 and −2.5. All were low for oxides with empty d shells, and TASK averaged −0.7 in oxides and fluorides. VASP gives the levels, and our own scripts find the band edges. Any check in GPAW calls Libxc through a wrapper of our own for LAK and HLE17, and makes some of its PAW files afresh."}, "values": {"band_gap_in_TASK_in_eV": 7.58, "excess_of_the_least_direct_gap_over_the_band_gap_in_TASK_in_eV": 0}, "structure": {"cell": {"a": 5.897}, "sites": [["Na", "4a", 0, 0, 0], ["Br", "4b", 0.5, 0.5, 0.5]], "relaxed_in": "r²SCAN+rVV10", "starting_structure": "a measured one from the Crystallography Open Database"}, "notes_on_the_results": {"notes": ["Band gap in TASK, by VASP, on the structure that r²SCAN+rVV10 gave: 7.58 eV, direct, at Γ.", "Band gap in r²SCAN+rVV10 itself, by our DFT code in the ground state: 4.99 eV, direct, at Γ."]}, "run_times": {"this_calculation": ["VASP, TASK ground state and band-edge search (2 atoms, 6×6×6 k-mesh): 49 s on 16 vCPUs (AMD EPYC)."]}}